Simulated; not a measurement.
{"formula": "Cs2CdGe3Se8", "space_group": "P2_12_12_1", "property": "relaxed structure and ground state", "method": {"name": "vdW-DF3-opt2", "program": "VASP 6.6.1", "in_general": "The crystal is relaxed with density functional theory in VASP, a plane-wave PAW code, using vdW-DF3-opt2, a nonlocal van der Waals functional, with spin. DFT starts from a learned potential's guess (PET-MAD or PET-OMat) where that lies near the starting structure, and from the starting structure too where the guess goes far. A few collinear magnetic orders are tried wherever a moment survives, and the relaxation keeps the starting symmetry unless such an order lowers it. All this is at 0 K, for perfectly ordered crystals, without zero-point energy, spin–orbit coupling or a Hubbard U. VASP gives the energies, forces and stresses, and our own optimiser moves the atoms and the cell, with the stress corrected for the finite cutoff."}, "structure": {"cell": {"a": 7.702, "b": 12.417, "c": 17.929}, "sites": [["Cs", "4a", 0.2335, 0.1854, 0.3455], ["Cs", "4a", 0.2443, 0.1158, 0.9505], ["Cd", "4a", 0.0165, 0.0021, 0.6533], ["Ge", "4a", 0.0152, 0.527, 0.3456], ["Ge", "4a", 0.2387, 0.5538, 0.675], ["Ge", "4a", 0.2407, 0.5678, 0.017], ["Se", "4a", 0.0111, 0.9088, 0.2639], ["Se", "4a", -0.0033, 0.3953, 0.4474], ["Se", "4a", 0.0103, 0.1302, 0.7724], ["Se", "4a", 0.0193, 0.1318, 0.5348], ["Se", "4a", 0.2215, 0.3637, 0.6424], ["Se", "4a", 0.2281, 0.1409, 0.1502], ["Se", "4a", 0.2317, 0.3775, 0.0486], ["Se", "4a", 0.2406, 0.3618, 0.8397]], "relaxed_in": "vdW-DF3-opt2", "starting_structure": "a measured one from the Crystallography Open Database", "before_relaxation": {"space_group": "P2_12_12_1", "cell": {"a": 7.705, "b": 12.682, "c": 17.821}, "sites": [["Cs", "4a", 0.2319, 0.1877, 0.3469], ["Cs", "4a", 0.2455, 0.1227, 0.9483], ["Cd", "4a", 0.0206, 0.0009, 0.6529], ["Ge", "4a", 0.0205, 0.527, 0.3455], ["Ge", "4a", 0.2355, 0.5508, 0.6759], ["Ge", "4a", 0.2397, 0.5618, 0.0166], ["Se", "4a", 0.002, 0.9136, 0.2626], ["Se", "4a", 0.0029, 0.4026, 0.4477], ["Se", "4a", 0.0079, 0.1244, 0.7716], ["Se", "4a", 0.0149, 0.1254, 0.5337], ["Se", "4a", 0.2187, 0.3691, 0.6398], ["Se", "4a", 0.2219, 0.1349, 0.1502], ["Se", "4a", 0.2316, 0.3803, 0.0514], ["Se", "4a", 0.2381, 0.3667, 0.8421]]}}, "values": {"volume_Å3_per_atom": 30.62, "density_g_per_cm3": 4.76, "formation_energy_eV_per_atom": -0.617, "band_gap_eV": 1.2, "least_direct_gap_eV": 1.23, "magnetic_order": "none"}, "measured": ["Measured at an unlisted temperature: a = 7.705 Å, b = 12.682 Å and c = 17.821 Å (Morris et al., Chemistry of Materials, 2013; COD 4001810). The relaxed volume is 1.5% smaller. In the measured cell, the relaxed fractional coordinates put every atom within 0.11 Å of its measured place."], "notes_on_the_results": {"notes": ["Relaxed Cs₂CdGe₃Se₈: space group P2_12_12_1, 56 atoms in the primitive cell, 30.62 Å³ per atom, 4.76 g/cm³", "Neighbours: Cs1 has 10 Se at 3.55 to 4.35 Å, 1 Cs at 4.19 Å and 4 Ge at 4.35 to 4.56 Å [1 more Se at 4.58 Å]. Cs2 has 9 Se at 3.60 to 3.95 Å. Cd has 4 Se at 2.64 to 2.67 Å [CdSe₄ tetrahedron, angles 97 to 116°]. Ge1, Ge2 and Ge3 have 4 Se at 2.34 to 2.46 Å [GeSe₄ tetrahedron, angles 97 to 118°]. Se1 and Se7 have 2 Ge at 2.41 to 2.46 Å (83 to 100° apart) and 3 Cs at 3.70 to 4.11 Å. Se2 has 2 Ge at 2.42 and 2.46 Å (102° apart) and 3 Cs (1 at 3.67, 1 at 3.78 and 1 at 4.35 Å). Se3 and Se6 have 1 Ge at 2.34 to 2.35 Å, 1 Cd at 2.65 to 2.66 Å (Ge–Se–Cd 95 to 101°) and 2 Cs at 3.55 to 3.78 Å. Se4 has 1 Ge at 2.35 Å, 1 Cd at 2.67 Å (Ge–Se–Cd 96°) and 3 Cs (1 at 3.82, 1 at 3.83 and 1 at 3.88 Å). Se5 has 2 Ge at 2.42 and 2.44 Å (83° apart) and 2 Cs at 3.81 and 4.00 Å. Se8 has 1 Ge at 2.34 Å, 1 Cd at 2.64 Å (Ge–Se–Cd 102°) and 1 Cs at 3.64 Å. The shortest Ge–Ge distance is 3.21 Å and Cd–Ge 3.71 Å.", "Formation energy: −0.617 eV per atom, from bcc Cs (space group Im-3m), hcp Cd (space group P6_3/mmc), Ge (space group Fd-3m) and trigonal Se (space group P3_121).", "Magnetism: no moments survive from a start with parallel spins.", "Band gap (vdW-DF3-opt2): 1.20 eV, indirect, from a point near k = (0, 0.33, 0) to Γ. At their nearest, the two edges' k-points lie 0.17 Å⁻¹ apart. The least direct gap is 1.23 eV, at Γ. Here k is in the reciprocal axes of the conventional cell."]}, "run_times": {"this_calculation": ["The learned potential PET-MAD, first guess at the structure, which DFT may not use (56 atoms): 22 s on 4 vCPUs (AMD EPYC).", "VASP, vdW-DF3-opt2 single point, 2 runs (56 atoms): 11 min (4 k-points, spin-polarised, light settings) and 11 min (12 k-points) on 32 vCPUs (AMD EPYC).", "The learned potential PET-OMat, finite-difference Hessian to precondition DFT's relaxation (56 atoms): 19 s on 4 vCPUs (AMD EPYC).", "VASP, vdW-DF3-opt2 relaxation (56 atoms, 4 k-points, 7 steps): 43 min on 32 vCPUs (AMD EPYC).", "VASP, vdW-DF3-opt2 single point with band energies (56 atoms, 8 k-points, bands at 39 k-points): 44 min on 32 vCPUs (AMD EPYC).", "Together these used 58 vCPU-hours."]}}